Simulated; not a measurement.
{"formula": "Ru2CrAl", "space_group": "P4/mmm", "property": "relaxed structure and formation energy", "method": {"name": "r²SCAN", "program": "dft", "known_error": "On magnetic metals in our tests, it missed measured formation enthalpies by 0.08 eV per atom and volumes by 2% on average. Its competing phases and elements may have used any of our builds. Put on one zero, their energies agreed within 0.13 meV per atom in nine of ten, but about one magnetic run in fifty ended in another state."}, "notes": ["A learned potential took the relaxation's first steps, and DFT finished it. No distortion of lower symmetry was looked for, except any that an order of spins or orbitals brings, so the crystal may be unstable against one.", "The hull is built from a list of measured and predicted phases of these elements, in the same method. Most of those were relaxed by a learned potential and then loosely by DFT, which in a few left the potential's cell as it was.", "In our tests the cohesive energies of 22 transition metals missed by 0.4 eV per atom on average, and a compound carries its elements' errors in proportion.", "The states at the Fermi level are averaged over about 0.1 eV.", "The formation energy is relative to hcp Ru, antiferromagnetic bcc Cr and fcc Al.", "r²SCAN puts the magnetic metals Cr, Fe and Co too low in energy beside many of their compounds, so one that has been made can seem unstable, most of all where that element is among its competing phases. In our tests, the formation energies of CoSb, Co₂P, Zr₂Co, HfCo₂, FeGe, FeSi and Cr₃Si lay about 0.1 to 0.2 eV per atom above measured ones, but those of Pt's alloys with Cr or Fe (CrPt₃, FePt, FePt₃ and Fe₃Pt) lay about as far below.", "r²SCAN can give a metal moments that are too large, or that the real one lacks, and can choose the wrong order."], "structure": {"cell": {"a": 4.217, "c": 2.973}, "sites": [["Ru", "2e", 0, 0.5, 0.5], ["Cr", "1a", 0, 0, 0], ["Al", "1c", 0.5, 0.5, 0]], "relaxed_in": "r²SCAN", "before_relaxation": {"source": "a calculated one from the Open Quantum Materials Database", "space_group": "P4/mmm", "cell": {"a": 4.237, "c": 2.965}, "sites": [["Ru", "2e", 0, 0.5, 0.5], ["Cr", "1a", 0, 0, 0], ["Al", "1c", 0.5, 0.5, 0]]}}, "values": {"formation_energy_eV_per_atom": -0.33, "energy_above_hull_meV_per_atom": 44, "cohesive_energy_eV_per_atom": 5.25, "band_gap_eV": 0.0, "states_at_fermi_level_per_eV_per_atom": 0.94, "unenhanced_sommerfeld_coefficient_mJ_per_K2_per_mol_of_atoms": 2.23, "density_g_per_cm3": 8.83, "volume_Å3_per_atom": 13.22, "magnetic_order": "antiferromagnetic", "kind_of_order_is_decided_in_this_method": true, "net_moment_μB_per_formula_unit": 0.0, "dimensions_of_bonding": 3, "is_polar": false, "nearest_neighbours_Å": {"Ru–Al": 2.58, "Ru–Cr": 2.58}, "neighbours": {"Ru": "4 Cr at 2.58 Å, 4 Al at 2.58 Å and 6 Ru (2 at 2.97 and 4 at 2.98 Å)", "Cr": "8 Ru at 2.58 Å, 2 Cr at 2.97 Å and 4 Al at 2.98 Å", "Al": "8 Ru at 2.58 Å, 2 Al at 2.97 Å and 4 Cr at 2.98 Å"}, "lowest_mixture_of_other_formulas": [{"formula": "CrRu3Al2", "space_group": "Cmmm", "share_of_atoms": 0.75, "formation_energy_eV_per_atom": -0.496, "structure_is_by_analogy": true}, {"formula": "Cr", "share_of_atoms": 0.125}, {"formula": "Ru", "share_of_atoms": 0.125}], "energy_above_that_mixture_meV_per_atom": 42}, "notes_on_the_results": {"notes": ["The crystal lies 44 meV per atom above another structure of this formula, one from OQMD in space group P4/mmm too but with its atoms arranged differently. That structure has a formation energy of −0.374 eV per atom and 13.1 Å³ per atom, and is listed with 4 atoms in its primitive cell. On its own mesh of k-points, that structure's gap is zero in r²SCAN."]}, "run_times": {"relaxation_and_ground_state": ["The learned potential PET-OMat, first guess at the structure, which DFT may not use (4 atoms): 6 s on 4 vCPUs (AMD EPYC).", "r²SCAN single point, 15 runs: from 4 s (4 atoms, 160 k-points, spin-polarised) to 17 s (16 atoms, 144 k-points, spin-polarised, light settings) on 4 vCPUs, summing to 2.0 min.", "r²SCAN single point, 4 runs (spin-polarised): from 9 s (16 atoms, 144 k-points, light settings) to 27 s (16 atoms, 1,024 k-points) on 16 vCPUs (Intel Xeon), summing to 63 s.", "r²SCAN relaxation (4 atoms, 686 k-points, spin-polarised, 5 steps): 8 s on 4 vCPUs (AMD EPYC).", "r²SCAN relaxation, 5 runs (spin-polarised): from 11 s (8 atoms, 7×7×7 k-mesh, 5 steps) to 26 s (8 atoms, 2,048 k-points, 4 steps) on 16 vCPUs (Intel Xeon), summing to 85 s.", "r²SCAN single point, 2 runs (4 atoms, spin-polarised, light settings): 10 s (504 k-points) and 10 s (512 k-points) on 4 vCPUs (Intel Xeon).", "r²SCAN single point with band energies (8 atoms, 2,048 k-points, bands at 197 k-points, spin-polarised): 18 s on 16 vCPUs (Intel Xeon).", "Together these used 55 vCPU-minutes."]}}